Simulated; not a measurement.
{"material": "amorphous SiO₂/largely crystalline HfO₂ with an oxide layer of 75% Sn and 25% Ti", "family": "dipole layers between amorphous silica and largely crystalline hafnia", "design": {"dopant": "Ti", "codopant": "Sn", "share": 75}, "added_cations_1e14_per_cm2": {"Sn": 5.44, "Ti": 1.81}, "method": "Learned potentials made this structure. NEP89 quenched the two films, and PET-MAD relaxed them, and then, with every mass set to 25 u, melted the middle of the stack at 5000 K, held it at 3200 K for 4.5 ps, cooled it to 1400 K in 9 ps and then to 100 K, and relaxed it. r²SCAN at 500 eV (PAW, Γ point, dipole correction) then relaxed it for up to 12 steps, towards 0.12 eV/Å. Atoms tagged 0 stayed where the potentials put them, and those tagged 2 moved as one body. The undoped stacks' and crystalline oxides' values were calculated beforehand in the DFT code, with the same PAW files. A threshold shift is the vacuum step of a blank, which is the same stack with a layer of HfO₂, less this stack's.", "check_against_measurements": "This method missed its check: for six elements, differences between mean shifts were 0.32 V off, where 0.25 was allowed and predicting no change gives 0.44. That supports a large change's direction, and not its size. The other quantities are unchecked. No measured shift was compared for Sn. Measured with Ti alone, in other stacks: about +0.25 V for 1 nm of its oxide (Maeng et al., Applied Physics Letters 96, 082905, 2010).", "limits": "There is no silicon channel, gate metal or fixed charge, and the layer was put at the interface by hand. The potentials have no explicit long-range electrostatics. PET-MAD's energies favour large dipoles more than r²SCAN's do, so it probably exaggerates differences between layers. The slab's free faces can set its gap. The melt's height is fixed by an assumed volume for each oxide, which the added thickness mostly repeats.", "note": "This is one small glass. Its step scatters from glass to glass by 0.6 to 1.2 V, depending on the layer, so only the mean of many is a prediction. A state's shares are as the DFT code divides it among the atoms, and another division would give other shares.", "zero_of_the_shifts": "The blank only adds HfO₂ to HfO₂, which should shift nothing, yet its vacuum step lies 0.26 ± 0.05 V from that of the stack with no layer, for an unknown cause. So the zero of these shifts is unsure by about that much, and those from the blank were mostly more negative than the measured ones. This layer's mean shift is negative from the blank and positive from the stack with no layer, so the calculation doesn't show which way it moves a threshold.", "threshold_shift_of_all_cells_V": {"mean": -0.177, "standard_error": 0.064, "cells": 120, "mean_from_the_stack_with_no_layer": 0.059}, "r2SCAN": {"vacuum_step_hafnia_less_silica_eV": -0.689, "slab_gap_eV": 2.576, "highest_filled_state_shares": {"Si": 0.0, "O": 0.96, "Hf": 0.04, "Ti": 0.0, "Sn": 0.0}, "lowest_empty_state_shares": {"Si": 0.01, "O": 0.53, "Hf": 0.05, "Ti": 0.12, "Sn": 0.29}, "threshold_shift_V": -0.911, "largest_force_left_eV_per_angstrom": 0.102, "dopants": {"Sn": {"effective_coordination_number": 5.04, "oxygen_bond_angstrom": 2.028, "share_of_its_oxygens_on_Si": 0.15, "share_of_its_oxygens_on_Hf": 0.74}, "Ti": {"effective_coordination_number": 4.48, "oxygen_bond_angstrom": 1.876, "share_of_its_oxygens_on_Si": 0.11, "share_of_its_oxygens_on_Hf": 0.78}}, "Si_O_Si_bridges": 45, "oxygens_on_one_Si": 6, "O_O_bonds": 0}, "structure_from_the_learned_potentials": {"cell_angstrom": [10.5, 10.5, 29.0], "elements": "Si Si Si Si O Si O O O O O O O O Si O Si O O O O Si Si O Si O Si Si O Si O Si O O Si O O Si Si O Si O O O Si O Si O O O O O O O O Si O O O Si O O O O O O Si O O O Si O O O O Hf Hf Hf O O Hf O Hf O Hf O O Hf O O Hf Hf O O Hf Hf O O Hf Hf O O O O Hf O O Hf O Hf O O Hf O O O O O O O Hf O O O O Hf Hf O O O O O Hf Hf O O O O O O O O Hf Hf Ti O O O O O Sn Sn O Ti O O Sn O Sn O O O Sn Sn O O O O", "tags": "101101010100101010011001100100000010100100011100110111110010110101011110122222222111122111122121111111221112212121212212111211212211122212122222111111111111111111111111", "positions_angstrom": [[5.697, 9.956, 11.632], [0.029, 0.477, 6.166], [2.192, 2.233, 12.329], [1.921, 0.408, 9.758], [0.359, 4.674, 5.527], [8.118, 2.995, 11.506], [9.82, 3.483, 7.549], [4.92, 2.633, 10.219], [0.684, 6.24, 7.737], [7.238, 10.197, 11.973], [0.181, 1.954, 5.515], [3.672, 9.9, 7.819], [9.812, 7.49, 10.163], [10.15, 7.222, 5.538], [4.402, 3.948, 9.427], [7.643, 7.976, 5.616], [10.258, 6.23, 9.148], [6.54, 6.491, 7.414], [8.519, 3.264, 5.246], [5.521, 10.112, 10.017], [2.347, 5.797, 12.162], [5.299, 6.483, 8.426], [2.772, 0.63, 7.217], [4.894, 0.733, 12.268], [8.646, 0.049, 11.304], [7.267, 3.893, 7.469], [9.726, 9.904, 8.687], [5.068, 2.277, 11.782], [4.418, 3.445, 7.918], [9.18, 8.419, 6.043], [9.658, 9.838, 5.367], [4.358, 3.107, 6.347], [4.987, 6.878, 5.335], [2.139, 1.494, 8.445], [1.783, 4.733, 11.076], [1.559, 10.446, 6.375], [2.493, 7.982, 13.473], [0.732, 6.16, 6.107], [6.57, 6.749, 5.826], [4.943, 7.892, 9.134], [3.713, 6.039, 5.998], [9.44, 8.628, 7.662], [3.912, 6.239, 7.602], [1.885, 1.336, 11.038], [4.303, 9.37, 9.234], [7.392, 9.546, 14.834], [8.556, 4.02, 8.424], [9.779, 0.637, 7.611], [3.731, 2.875, 12.515], [8.231, 7.644, 12.648], [2.232, 6.563, 5.605], [8.957, 1.598, 11.611], [5.378, 5.269, 9.517], [9.776, 9.537, 11.869], [8.234, 3.377, 9.911], [9.587, 7.916, 11.756], [7.074, 5.351, 5.176], [8.817, 5.601, 8.746], [8.633, 4.055, 12.618], [9.993, 3.36, 5.938], [0.566, 5.263, 10.173], [3.047, 3.068, 15.532], [3.708, 4.437, 5.65], [0.636, 9.978, 9.451], [3.584, 1.677, 6.258], [1.146, 5.874, 14.63], [7.146, 3.866, 5.844], [2.957, 4.317, 10.048], [3.01, 9.741, 10.148], [8.533, 10.21, 9.714], [1.556, 6.721, 13.254], [5.812, 2.971, 5.614], [2.933, 2.921, 18.606], [0.746, 6.65, 23.772], [7.749, 6.65, 23.764], [4.248, 0.031, 22.294], [5.998, 2.696, 23.394], [7.748, 0.033, 22.296], [5.998, 4.166, 22.002], [9.5, 6.695, 21.809], [9.497, 2.695, 23.401], [5.087, 8.96, 17.428], [2.625, 4.94, 15.734], [9.317, 7.954, 15.851], [10.053, 5.945, 16.382], [5.999, 6.694, 21.809], [9.499, 4.167, 22.01], [2.467, 4.924, 19.053], [6.201, 4.386, 15.412], [2.602, 6.842, 18.518], [4.54, 2.69, 17.301], [7.749, 5.281, 22.291], [7.744, 3.843, 23.822], [0.738, 5.023, 20.07], [0.748, 5.283, 22.297], [9.45, 4.197, 19.034], [5.55, 3.465, 18.888], [8.543, 0.312, 17.19], [7.049, 0.725, 15.928], [1.861, 1.189, 18.906], [3.878, 9.665, 15.073], [8.184, 2.618, 19.442], [2.495, 1.447, 21.812], [2.497, 9.419, 22.01], [9.406, 0.891, 19.241], [0.623, 0.327, 20.244], [6.334, 6.278, 17.694], [0.746, 0.033, 22.297], [6.0, 1.443, 21.811], [5.835, 9.401, 19.229], [2.494, 6.698, 21.813], [3.874, 6.515, 15.302], [4.248, 5.282, 22.293], [9.187, 4.275, 17.036], [4.25, 6.648, 23.767], [9.69, 6.416, 18.285], [9.497, 9.418, 22.005], [4.249, 3.841, 23.82], [4.716, 0.397, 20.059], [5.999, 9.416, 22.005], [5.993, 6.252, 19.665], [7.521, 0.186, 20.079], [7.88, 5.402, 20.123], [0.747, 1.401, 23.772], [0.172, 2.585, 19.104], [9.291, 7.527, 19.849], [2.498, 2.695, 23.397], [9.49, 9.226, 18.821], [7.746, 9.092, 23.822], [0.745, 9.093, 23.823], [2.578, 9.703, 18.912], [1.313, 4.981, 17.168], [2.522, 8.033, 20.05], [2.497, 7.946, 23.398], [4.249, 9.09, 23.821], [0.748, 3.843, 23.824], [4.67, 7.983, 19.968], [7.748, 1.4, 23.771], [4.167, 5.344, 20.176], [4.247, 1.399, 23.766], [2.498, 4.168, 22.008], [9.497, 1.446, 21.815], [5.998, 7.944, 23.394], [9.497, 7.944, 23.395], [7.905, 7.845, 14.464], [1.395, 8.618, 16.432], [3.156, 0.871, 16.984], [0.645, 7.978, 20.382], [1.96, 1.288, 13.616], [6.573, 2.775, 12.097], [3.403, 1.157, 14.925], [6.298, 1.878, 19.765], [8.027, 2.127, 14.987], [5.542, 5.866, 16.181], [8.609, 5.822, 14.9], [0.483, 0.654, 17.605], [3.18, 9.264, 17.03], [4.142, 4.802, 17.133], [4.377, 8.043, 14.011], [6.034, 1.165, 17.786], [6.151, 7.2, 14.76], [1.264, 3.526, 12.053], [10.132, 9.453, 16.957], [7.95, 3.994, 14.515], [0.174, 7.145, 12.615], [5.245, 1.678, 15.42], [5.152, 8.602, 12.296], [7.236, 7.962, 19.684]]}, "structure_after_r2SCAN": {"cell_angstrom": [10.5, 10.5, 29.0], "elements": "Si Si Si Si O Si O O O O O O O O Si O Si O O O O Si Si O Si O Si Si O Si O Si O O Si O O Si Si O Si O O O Si O Si O O O O O O O O Si O O O Si O O O O O O Si O O O Si O O O O Hf Hf Hf O O Hf O Hf O Hf O O Hf O O Hf Hf O O Hf Hf O O Hf Hf O O O O Hf O O Hf O Hf O O Hf O O O O O O O Hf O O O O Hf Hf O O O O O Hf Hf O O O O O O O O Hf Hf Ti O O O O O Sn Sn O Ti O O Sn O Sn O O O Sn Sn O O O O", "tags": "101101010100101010011001100100000010100100011100110111110010110101011110122222222111122111122121111111221112212121212212111211212211122212122222111111111111111111111111", "positions_angstrom": [[5.881, 10.016, 11.455], [0.029, 0.477, 6.166], [2.341, 2.261, 12.312], [1.943, 0.43, 9.767], [0.359, 4.674, 5.527], [8.281, 3.053, 11.532], [9.82, 3.483, 7.549], [5.083, 2.643, 10.149], [0.684, 6.24, 7.737], [7.363, 10.36, 11.93], [0.181, 1.954, 5.515], [3.672, 9.9, 7.819], [10.018, 7.519, 10.066], [10.15, 7.222, 5.538], [4.456, 3.934, 9.414], [7.643, 7.976, 5.616], [10.288, 6.182, 9.126], [6.54, 6.491, 7.414], [8.519, 3.264, 5.246], [5.619, 10.192, 9.858], [2.51, 5.903, 11.835], [5.299, 6.483, 8.426], [2.772, 0.63, 7.217], [5.01, 0.734, 12.154], [8.796, 0.138, 11.288], [7.267, 3.893, 7.469], [9.726, 9.904, 8.687], [5.248, 2.296, 11.702], [4.418, 3.445, 7.918], [9.18, 8.419, 6.043], [9.658, 9.838, 5.367], [4.358, 3.107, 6.347], [4.987, 6.878, 5.335], [2.139, 1.494, 8.445], [1.842, 4.71, 10.987], [1.559, 10.446, 6.375], [2.926, 8.068, 13.155], [0.732, 6.16, 6.107], [6.57, 6.749, 5.826], [4.951, 7.907, 9.12], [3.713, 6.039, 5.998], [9.44, 8.628, 7.662], [3.912, 6.239, 7.602], [1.904, 1.38, 11.043], [4.344, 9.399, 9.215], [7.885, 9.515, 14.557], [8.556, 4.02, 8.424], [9.779, 0.637, 7.611], [3.904, 2.893, 12.417], [8.474, 7.624, 12.405], [2.232, 6.563, 5.605], [9.164, 1.671, 11.558], [5.38, 5.282, 9.524], [9.943, 9.627, 11.804], [8.297, 3.4, 9.916], [9.838, 8.003, 11.626], [7.074, 5.351, 5.176], [8.817, 5.601, 8.746], [8.82, 4.097, 12.629], [9.993, 3.36, 5.938], [0.556, 5.157, 10.134], [3.74, 3.179, 15.196], [3.708, 4.437, 5.65], [0.668, 9.993, 9.423], [3.584, 1.677, 6.258], [1.618, 5.972, 14.353], [7.146, 3.866, 5.844], [2.972, 4.181, 9.977], [3.085, 9.81, 10.164], [8.566, 10.221, 9.727], [1.912, 6.874, 12.986], [5.812, 2.971, 5.614], [3.692, 3.038, 18.234], [1.473, 6.776, 23.355], [8.477, 6.776, 23.348], [4.976, 0.157, 21.877], [6.725, 2.821, 22.978], [8.476, 0.159, 21.879], [6.726, 4.292, 21.585], [10.228, 6.82, 21.392], [10.225, 2.821, 22.984], [5.819, 9.208, 17.029], [3.118, 4.982, 15.43], [9.962, 8.067, 15.461], [10.627, 6.129, 15.97], [6.727, 6.82, 21.392], [10.226, 4.292, 21.594], [3.192, 5.033, 18.676], [6.7, 4.271, 15.45], [3.278, 6.961, 18.124], [5.305, 2.885, 16.849], [8.476, 5.407, 21.875], [8.472, 3.969, 23.405], [1.421, 5.142, 19.668], [1.476, 5.409, 21.88], [10.189, 4.29, 18.588], [6.321, 3.66, 18.457], [9.163, 0.337, 16.823], [7.598, 0.692, 15.624], [2.584, 1.331, 18.464], [4.442, 9.718, 14.722], [8.914, 2.739, 19.009], [3.222, 1.572, 21.395], [3.225, 9.545, 21.594], [10.131, 0.984, 18.831], [1.343, 0.476, 19.821], [6.893, 6.491, 17.291], [1.474, 0.159, 21.881], [6.728, 1.569, 21.395], [6.569, 9.527, 18.87], [3.222, 6.823, 21.397], [4.345, 6.516, 14.937], [4.976, 5.408, 21.876], [9.771, 4.301, 16.454], [4.977, 6.774, 23.351], [10.287, 6.437, 17.879], [10.225, 9.543, 21.589], [4.976, 3.966, 23.403], [5.434, 0.522, 19.668], [6.726, 9.541, 21.588], [6.722, 6.366, 19.288], [8.242, 0.326, 19.667], [8.597, 5.502, 19.707], [1.475, 1.526, 23.356], [0.894, 2.714, 18.628], [10.024, 7.626, 19.443], [3.226, 2.821, 22.981], [10.244, 9.304, 18.406], [8.474, 9.218, 23.405], [1.472, 9.219, 23.406], [3.27, 9.829, 18.554], [1.827, 5.035, 16.868], [3.23, 8.146, 19.665], [3.224, 8.071, 22.982], [4.976, 9.216, 23.405], [1.476, 3.969, 23.408], [5.39, 8.106, 19.542], [8.476, 1.526, 23.354], [4.885, 5.478, 19.774], [4.975, 1.524, 23.35], [3.226, 4.294, 21.592], [10.225, 1.572, 21.398], [6.726, 8.07, 22.978], [10.225, 8.07, 22.978], [8.361, 7.826, 14.234], [2.064, 8.711, 16.094], [3.798, 0.964, 16.626], [1.358, 8.109, 20.006], [2.256, 1.344, 13.637], [6.731, 2.777, 12.056], [3.976, 1.229, 14.595], [7.004, 2.04, 19.357], [8.616, 2.059, 14.697], [6.048, 5.931, 15.883], [8.994, 5.954, 14.714], [1.14, 0.777, 17.19], [3.862, 9.364, 16.706], [4.625, 4.981, 16.845], [4.805, 8.048, 13.716], [6.7, 1.353, 17.409], [6.579, 7.212, 14.476], [1.441, 3.594, 12.115], [10.802, 9.589, 16.52], [8.57, 3.986, 14.666], [0.484, 7.382, 12.532], [5.844, 1.685, 15.014], [5.459, 8.567, 11.964], [7.974, 8.077, 19.294]]}, "run_times": ["melt and quench of 2 cells with the learned potential PET-MAD, 64 runs (168 atoms): 2,033 to 5,583 s each on 4 vCPUs (AMD EPYC, Intel Xeon).", "r²SCAN relaxation, 127 runs (168 atoms): 109 to 1,089 s each on 16 vCPUs (AMD EPYC, Intel Xeon).", "HSE06 single point, 3 runs (168 atoms): 490 to 1,494 s each on 16 vCPUs (AMD EPYC, Intel Xeon)."]}